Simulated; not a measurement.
{"formula": "PaNpO6", "space_group": "I4/mmm", "property": "electric field gradients and quadrupole couplings", "method": {"name": "r²SCAN", "program": "dft", "known_error": "In our tests on 74 crystals, 83 quadrupole couplings of various elements lay typically 10% from the measured ones, and within 25% four times in five, though small ones can be far off."}, "notes": ["The gradients are for atoms at rest. Vzz is the tensor's principal value of largest size. A coupling is the size of eQVzz/h, for the isotope's tabulated quadrupole moment Q (Stone, IAEA, INDC(NDS)-0833, 2021). A site's number counts its element's sites in the structure's order. The gradients are calculated with harder PAW data than usual, which can change the gradients at elements other than Np by about a tenth.", "Spin–orbit coupling is left out, which can move the gradients at and beside Pa and Np. In our tests it moved some heavy elements' by next to nothing, and Bi's in Bi₂Se₃ by over half.", "The remaining notes are on the crystal's structure and ground state.", "Few compounds of Pa have been made, so a missing competing phase is likelier than usual.", "The ground state's two gaps alone don't show whether spin–orbit coupling has inverted the bands.", "Where empty 5f levels set the gap, that in r²SCAN can be far narrower than a hybrid functional's, and we haven't tested it against measurement.", "With spin–orbit coupling a gap in r²SCAN is usually too narrow, unless the bands are inverted, so it needn't be nearer the real one than the gap without."], "values": {"sites": {"Pa": {"Vzz_1e21_V_per_m2": -10.8, "asymmetry": 0.0}, "Np": {"Vzz_1e21_V_per_m2": -49.9, "asymmetry": 0.0, "Vzz_axis": "along c"}, "O1": {"Vzz_1e21_V_per_m2": 2.87, "asymmetry": 0.0, "isotope": "17O", "quadrupole_coupling_size_MHz": 1.77, "highest_NQR_line_MHz": 0.532}, "O2": {"Vzz_1e21_V_per_m2": 4.7, "asymmetry": 0.19, "isotope": "17O", "quadrupole_coupling_size_MHz": 2.91, "highest_NQR_line_MHz": 0.867}}}, "structure": {"cell": {"a": 5.95, "c": 8.374}, "sites": [["Pa", "2a", 0, 0, 0], ["Np", "2b", 0, 0, 0.5], ["O", "4e", 0, 0, 0.2358], ["O", "8h", 0.2721, 0.2721, 0]], "relaxed_in": "r²SCAN", "starting_structure": "a calculated one from the Alexandria database"}, "ground_state": {"method": "r²SCAN", "program": "dft", "energy_above_hull_meV_per_atom": 91, "magnetic_order": "none"}, "run_times": {"this_property": ["r²SCAN single point with electric field gradients (8 atoms, 7×7×7 k-mesh, 800 eV cutoff): 59 s on 4 vCPUs (Intel Xeon)."]}}